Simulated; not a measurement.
{"formula": "BSb", "space_group": "F-43m", "property": "relaxed structure and ground state", "method": {"name": "r²SCAN+D3", "program": "dft", "in_general": "The crystal is relaxed with density functional theory in a plane-wave PAW code, using r²SCAN+D3, with spin. That is r²SCAN, a meta-GGA functional, with the D3(BJ) correction for dispersion forces. DFT starts from a learned potential's guess (PET-MAD or PET-OMat) where that lies near the starting structure, and from the starting structure too where the guess goes far. A few collinear magnetic orders are tried wherever a moment survives, and the relaxation keeps the starting symmetry unless such an order lowers it. All this is at 0 K, for perfectly ordered crystals, without zero-point energy, spin–orbit coupling or a Hubbard U. D3 adds an attraction between pairs of atoms, whose strength goes by their elements and their numbers of neighbours. It is used with Becke–Johnson damping and without its three-body term. D4 has one, but its pair terms differ too, since they depend on charges and have other fitted numbers. In the binding between layers, chains or molecules, that difference outweighed the triples in about half of 38 crystals that we compared. For some elements the pairs' strength can change abruptly with the number of neighbours, which put steps of up to 75 meV per atom in the energies of their measured crystals as we scaled the cells. Such steps turned up with Cr, Mn, Fe, Co, Ni, Ge, Mo, Tc, Ru, Pd, In, Sn, W, Re, Tl and Pb, though seldom with some of them."}, "structure": {"cell": {"a": 5.226}, "sites": [["B", "4a", 0, 0, 0], ["Sb", "4c", 0.25, 0.25, 0.25]], "relaxed_in": "r²SCAN+D3", "starting_structure": "a calculated one from the Materials Project", "before_relaxation": {"space_group": "F-43m", "cell": {"a": 5.282}, "sites": [["B", "4a", 0, 0, 0], ["Sb", "4c", 0.25, 0.25, 0.25]]}}, "values": {"volume_Å3_per_atom": 17.84, "density_g_per_cm3": 6.17, "formation_energy_eV_per_atom": 0.296, "band_gap_eV": 0.85, "least_direct_gap_eV": 2.96, "magnetic_order": "none"}, "notes_on_the_results": {"notes": ["Relaxed BSb: space group F-43m, 2 atoms in the primitive cell, 17.84 Å³ per atom, 6.17 g/cm³", "Neighbours: B has 4 Sb at 2.26 Å. Sb has 4 B at 2.26 Å [SbB₄ tetrahedron]. The shortest Sb–Sb distance is 3.70 Å.", "Formation energy: 0.296 eV per atom, from α-rhombohedral B (space group R-3m) and rhombohedral Sb (space group R-3m).", "Magnetism: no moments survive from a start with parallel spins.", "Band gap (r²SCAN+D3): 0.85 eV, indirect, from Γ to X. The least direct gap is 2.96 eV, at Γ."]}, "run_times": {"this_calculation": ["The learned potential PET-MAD, first guess at the structure, which DFT may not use (2 atoms): 13 s on 4 vCPUs (AMD EPYC).", "r²SCAN+D3 single point, 2 runs (2 atoms): 11 s (6×6×6 k-mesh, spin-polarised) and 12 s (1,024 k-points) on 4 vCPUs (Intel Xeon).", "r²SCAN+D3 relaxation (2 atoms, 8×8×8 k-mesh, 4 steps): 5 s on 4 vCPUs (Intel Xeon).", "r²SCAN+D3 single point with band energies, 2 runs (2 atoms, 9×9×9 k-mesh): 4 s (bands at 12 k-points) and 16 s (bands at 132 k-points) on 4 vCPUs (Intel Xeon).", "s-dftd3, D3 dispersion energies at several volumes (2 atoms): 2 s on 4 vCPUs (AMD EPYC).", "Together these used 4.2 vCPU-minutes."]}}